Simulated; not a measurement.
{"formula": "LiAu3", "space_group": "Pm-3m", "property": "plasma frequency and Fermi velocity", "method": {"name": "r²SCAN", "program": "The DFT code and BoltzTraP2 26.3.1", "known_error": "In our tests on 28 metals, its plasma frequencies missed the measured ones by 13% in the median and were mostly too high, most of all in the magnets Fe and FeSn, at 1.7 and 2.6 times the measured."}, "notes": ["BoltzTraP2 interpolated the bands from 1785 irreducible k-points. The sums over the Fermi surface are at 300 K, without spin–orbit coupling. The plasma frequency is Drude's, unscreened. All electrons are taken to have one mean free path λ, which isn't calculated. Correlations that make electrons heavier are left out."], "structure": {"cell": {"a": 4.024}, "sites": [["Li", "1a", 0, 0, 0], ["Au", "3c", 0, 0.5, 0.5]], "relaxed_in": "r²SCAN", "starting_structure": "a measured one from the Crystallography Open Database"}, "values": {"plasma_frequency_eV": 6.65, "rms_fermi_velocity_1e5_m_per_s": 9.46, "resistivity_times_mean_free_path_1e-16_ohm_m2": 12.0}, "ground_state": {"method": "r²SCAN", "program": "dft", "energy_above_hull_meV_per_atom": 0, "magnetic_order": "none"}, "run_times": {"this_property": ["r²SCAN single point with band energies, 8 runs (4 atoms, 686 k-points): from 4 s (bands at 55 k-points) to 12 s (bands at 728 k-points) on 4 vCPUs (AMD EPYC), summing to 69 s.", "r²SCAN single point with band energies (4 atoms, 686 k-points, bands at 1,785 k-points): 9 s on 16 vCPUs (AMD EPYC).", "BoltzTraP2, band interpolation and Boltzmann transport, 5 runs (4 atoms, 3 bands): from 6 s (55 irreducible k-points) to 42 s (1,785 irreducible k-points) on 4 vCPUs (Intel Xeon), summing to 75 s.", "Together these used 12 vCPU-minutes."]}}